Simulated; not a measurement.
{"formula": "Ca2P2O7·2H2O", "space_group": "P-1", "property": "electronic permittivity and Born charges", "method": {"name": "HSE06 perturbation theory, with the ions held, on the structure from r²SCAN", "program": "dft", "known_error": "In our tests of HSE06 on 19 crystals without moments, the electronic permittivity was typically 2% from the measured one, and at worst 35% too low, but no tested crystal was molecular or hydrogen-bonded."}, "notes": ["The indices and the reflectance, at normal incidence, hold well below the gap and above the vibrations, and the polarisability is by Clausius and Mossotti's relation. A single permittivity is a mean over directions, and the single index and the reflectance follow from the mean electronic permittivity. The principal indices are listed lowest first, and the birefringence is their spread.", "Tensors have x along a and y in the plane of a and b, and a Born tensor is that of the atom at its site's listed position, with a row for each direction of the field. An element's sites are numbered in the structure's order.", "The structure's stability wasn't tested in HSE06.", "The remaining notes are on the crystal's structure and ground state.", "The gap in r²SCAN is typically 20 to 30% too narrow, by our tests."], "values": {"electronic_permittivity": 2.43, "refractive_index": 1.56, "principal_refractive_indices": [1.546, 1.554, 1.573], "birefringence": 0.027, "reflectance_below_the_gap": 0.048, "electronic_polarisability_Å3_per_formula_unit": 14.4, "electronic_permittivity_tensor": [[2.45, 0.03, 0.01], [0.03, 2.41, 0.01], [0.01, 0.01, 2.42]], "born_charges_e": [{"site": "Ca1", "mean": 2.39, "tensor": [[2.48, 0.02, 0.03], [0, 2.35, 0.08], [-0.06, 0.04, 2.33]]}, {"site": "Ca2", "mean": 2.44, "tensor": [[2.55, -0.08, -0.05], [-0.13, 2.22, -0.04], [0.04, -0.22, 2.57]]}, {"site": "H1", "mean": 0.61, "tensor": [[0.55, 0.4, -0.08], [0.38, 0.9, -0.09], [0.02, 0.02, 0.37]]}, {"site": "H2", "mean": 0.57, "tensor": [[0.41, -0.13, 0.22], [-0.2, 0.6, -0.33], [0.24, -0.26, 0.7]]}, {"site": "H3", "mean": 0.58, "tensor": [[0.35, 0, -0.05], [-0.02, 0.5, 0.24], [-0.07, 0.26, 0.91]]}, {"site": "H4", "mean": 0.57, "tensor": [[0.96, -0.01, -0.19], [0.09, 0.46, -0.05], [-0.2, -0.03, 0.3]]}, {"site": "P1", "mean": 3.33, "tensor": [[3.41, 0.25, 0.07], [0.12, 3.05, 0.05], [0.2, 0.39, 3.54]]}, {"site": "P2", "mean": 3.35, "tensor": [[3.48, 0.11, 0.1], [0.36, 3.62, 0.26], [-0.15, -0.02, 2.95]]}, {"site": "O1", "mean": -1.69, "tensor": [[-2.08, 0, 0.51], [0.01, -1.3, -0.09], [0.38, -0.14, -1.69]]}, {"site": "O2", "mean": -1.16, "tensor": [[-0.91, -0.05, 0.09], [-0.04, -1.3, 0.03], [-0.07, -0.05, -1.27]]}, {"site": "O3", "mean": -1.65, "tensor": [[-1.86, -0.1, 0.37], [-0.1, -1.2, 0.09], [0.45, 0.18, -1.89]]}, {"site": "O4", "mean": -1.11, "tensor": [[-1.07, 0, 0.11], [-0.03, -1.15, 0], [0.19, -0.02, -1.1]]}, {"site": "O5", "mean": -1.64, "tensor": [[-1.26, -0.21, -0.25], [-0.21, -1.24, -0.05], [-0.26, 0.03, -2.42]]}, {"site": "O6", "mean": -1.68, "tensor": [[-1.54, -0.76, -0.53], [-0.73, -1.98, -0.53], [-0.49, -0.52, -1.51]]}, {"site": "O7", "mean": -1.7, "tensor": [[-1.43, -0.21, 0], [-0.21, -2.41, 0.16], [0.01, 0.12, -1.26]]}, {"site": "O8", "mean": -1.6, "tensor": [[-1.89, 0.31, -0.12], [0.35, -1.53, 0.35], [-0.08, 0.27, -1.39]]}, {"site": "O9", "mean": -1.63, "tensor": [[-2.17, 0.45, -0.2], [0.35, -1.58, -0.09], [-0.14, -0.06, -1.13]]}]}, "structure": {"cell": {"a": 6.679, "b": 7.322, "c": 8.213, "alpha": 85.09, "beta": 77.26, "gamma": 72.56}, "sites": [["Ca", "2i", 0.1905, 0.2523, 0.0057], ["Ca", "2i", 0.2384, 0.6404, 0.2565], ["H", "2i", 0.1646, 0.2729, 0.5224], ["H", "2i", 0.1919, 0.0893, 0.6356], ["H", "2i", 0.1735, 0.0533, 0.3544], ["H", "2i", 0.3995, 0.9863, 0.2432], ["P", "2i", 0.2406, 0.5078, 0.6864], ["P", "2i", 0.3334, 0.7879, 0.8534], ["O", "2i", 0.0222, 0.5118, 0.7992], ["O", "2i", 0.101, 0.1673, 0.5615], ["O", "2i", 0.1588, 0.7605, -0.0008], ["O", "2i", 0.2483, 0.9996, 0.2444], ["O", "2i", 0.248, 0.4783, 0.5061], ["O", "2i", 0.2762, 0.7165, 0.6919], ["O", "2i", 0.3221, 0.9975, 0.8152], ["O", "2i", 0.4108, 0.3627, 0.7637], ["O", "2i", 0.4427, 0.3306, 0.1296]], "relaxed_in": "r²SCAN", "starting_structure": "a measured one from the Crystallography Open Database"}, "ground_state": {"method": "r²SCAN", "program": "dft", "energy_above_hull_meV_per_atom": 6, "magnetic_order": "none"}, "run_times": {"this_property": ["HSE06 single point (34 atoms, 8 k-points): 10 s on 16 vCPUs (AMD EPYC).", "HSE06 DFPT permittivity and Born charges with their ground state (34 atoms, 8 k-points, further k-points of its own for the field's response): 71 s on 16 vCPUs (AMD EPYC).", "Together these used 22 vCPU-minutes."]}}